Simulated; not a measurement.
{"formula": "V2RhPt9", "space_group": "P4/mmm", "property": "orbital make-up of the electronic states", "method": {"name": "r²SCAN, with Löwdin's projections of the states", "program": "our DFT code", "known_error": "In our tests on 61 crystals, our DFT code and VASP agreed within 0.05 eV on a centre and 1 point on a share nine times in ten, but another choice of orbitals often changes a share by 10 to 60% of itself, and typically moves a centre by 0.1 eV, or by 0.3 for an early metal's d and 0.7 for a metal's p."}, "notes": ["Our DFT code projects the states on free atoms' orbitals, made orthogonal by Löwdin's method, and our own script averages over energy, so counts and shares are approximate.", "A shell's centre is the mean energy of the middle 80% of its filled states, over all its element's atoms, and its marks are the means around their 10% and 90% points. Its count includes its share of the bonds, so a formally empty shell has one too.", "Energies are from the Fermi level, and states are counted down to −12 eV, or −17 for V 3d. A shell may have gaps between its marks, so its centre is a mean and needn't be a level. Weight in a distant band can pull a mark far out, and the centre too.", "Densities of states are of both spins, and are converged to about 5%, except beside narrow peaks and in dips. Those at the Fermi level are averaged over about 0.1 eV, so beside a steep edge they take in its tail.", "The rest of the states lies in shells that aren't named, such as most elements' outer s, or in no orbital, as between the atoms. Most metals' empty p shells aren't projected on, so their neighbours' counts and shares take in part of that weight.", "These states are calculated without spin–orbit coupling, which would split Pt 5d.", "The remaining notes are on the crystal's structure and ground state.", "r²SCAN can give a metal moments that are too large, or that the real one lacks, and can choose the wrong order."], "caution": "The crystal's structure or ground state is in some doubt; see the notes after the results.", "values": {"filled_shells": {"V 3d": {"electrons_per_atom": 3.7, "centre_eV": -2.27, "lower_mark_eV": -5.8, "upper_mark_eV": -0.3}, "Rh 4d": {"electrons_per_atom": 8.3, "centre_eV": -2.25, "lower_mark_eV": -5.5, "upper_mark_eV": -0.3}, "Pt 5d": {"electrons_per_atom": 8.9, "centre_eV": -3.84, "lower_mark_eV": -6.3, "upper_mark_eV": -1.1}}, "states_at_the_fermi_level_per_eV_per_atom": 1.08, "mean_states_per_eV_per_atom_in_ranges_from_the_fermi_level": {"−1.5 to 0 eV": 0.98, "−0.3 to 0 eV": 1.19, "0 to 0.3 eV": 1.04, "0 to 1.5 eV": 0.8}, "shares_at_the_fermi_level_percent": {"Pt 5d": 60, "V 3d": 23, "Rh 4d": 12, "the rest": 5}, "states_at_the_fermi_level_per_eV_per_atom_of_its_element": {"V 3d": 1.47, "Rh 4d": 1.56, "Pt 5d": 0.87}}, "structure": {"cell": {"a": 3.895, "c": 11.718}, "sites": [["V", "2g", 0, 0, 0.3291], ["Rh", "1a", 0, 0, 0], ["Pt", "1c", 0.5, 0.5, 0], ["Pt", "2e", 0, 0.5, 0.5], ["Pt", "2h", 0.5, 0.5, 0.3354], ["Pt", "4i", 0, 0.5, 0.1711]], "relaxed_in": "r²SCAN", "starting_structure": "a calculated one from the Alexandria database"}, "ground_state": {"method": "r²SCAN", "program": "our DFT code", "energy_above_hull_meV_per_atom": 32, "magnetic_order": "ferromagnetic", "kind_of_order_is_decided_in_this_method": false}, "notes_on_the_results": {"notes": ["Within 1.5 eV of the Fermi level the density of states, per eV and atom and averaged over about 0.1 eV, is highest (1.35) at −0.45 eV. It stays above half of that from −0.97 to +0.58 eV. Within 1.5 eV of the Fermi level it is lowest (0.55) at +1.05 eV.", "The remaining notes are on the crystal's structure and ground state.", "The magnetic order is undecided, since the lowest states are too close to rank with confidence."]}, "run_times": {"this_property": ["Our DFT code, r²SCAN single point with density of states, 2 runs (12 atoms, 1,734-point k-mesh for the density of states, spin-polarised): 44 s (243 k-points) and 2.3 min (980 k-points) on 16 vCPUs."]}}